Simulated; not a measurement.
{"step": "CHCHCCH* + O* → CHCCHC* + OH*", "face": "Ru(10-11)", "about": "Part of a network of reactions for the thermal atomic layer deposition of Ru on itself. The slab was cut from the crystal at rev-vdW-DF2's lattice (a = 2.711, c = 4.276 Å), and is 6.5 Å thick, with its lowest 50% of atoms held. In rev-vdW-DF2 its surface energy is 10% above that of the lowest face that was tried, (0001). In rev-vdW-DF2's tests of this slab with Cl, CO and an adatom, a finer k-mesh than the energies' moved an energy of adsorption by up to 0.02 eV (1.0%), a wider cell (where the site was the same) by 0.008 eV (0.4%), and more held layers by 0.09 eV (4.8%), where the percentages are of those energies' mean size.", "method": "Plane-wave PAW DFT in our DFT code. rev-vdW-DF2 made the structures and vibrations, from starts that learned potentials proposed, and r²SCAN+rVV10, optB88-vdW and RPBE are single points on those structures. optB88-vdW is close kin to rev-vdW-DF2, so their agreement shows little, and RPBE has no dispersion, so it binds large fragments too weakly. A star marks what is adsorbed. Each fragment is alone in its cell on a clean face, where a film that grows is crowded and rough. Energies are electronic, with no zero-point energy unless they say so. The slab is Ru56, with its lowest 28 atoms held, in a cell of 0.93 nm² by 22.5 Å, with a dipole correction. Its k-mesh is 2×2 shifted for structures and 3×3 for energies, which are extrapolated from a Gaussian smearing of 0.2 eV. Each energy had a search for lower electronic states. rev-vdW-DF2's also tested for a magnet, and the other methods have spin only where it found one. Wavenumbers are with the slab held still, so by the reduced mass the stretch of a bond to one of its atoms is too low, by up to about half where that atom is much the lighter. Reactants and products are each at their lowest found, and apart, from runs that aren't among those timed here. Atoms count as bonded within 1.22 times the sum of their covalent radii plus 0.1 Å, and hollows of different stacking aren't told apart.", "search": "The learned potential PET-MAD began 18 scans and 40 guesses with the bonds half made, and refined the lowest, which it also tried at 24 other places. Another learned potential climbed from 32 copies of the lowest tops. DFT tried 2 of the lowest paths, and a lower one may exist. Moves between sites and conformers are taken to be faster than the step. One calculator jumped between all these structures, which is the likely cause of any warning on its trajectory's energy.", "known_errors": ["Against 15 barriers of small molecules on Ru, Rh, Ir and NiAl, derived from measurements (three are those of functionals that match molecular beams, one of them RPBE), the mean absolute error was 0.41 eV (46% of the mean size) in rev-vdW-DF2, 0.50 (55%) in r²SCAN+rVV10, 0.35 (39%) in optB88-vdW and 0.16 (18%) in RPBE. On average rev-vdW-DF2 put the 7 from the gas 0.56 eV (77%) too low, the 5 splittings on the surface 0.29 eV (31%) too low and the 3 recombinations 0.28 eV (22%) too high. In rev-vdW-DF2, 29 differences between them of over 0.2 eV (0.87 on average) were 58% off, and 86% had the right sign. So rev-vdW-DF2 missed our pass mark (0.2 eV and 25%, with differences under 50% off and 85% right in sign). RPBE met it. Trends between faces are barely tested. No measured case had a halogen, a precursor or a large ligand, or was on Mo or a silicide.", "A random 162 steps were searched again on PET-MAD alone, about three times as hard and from another seed. In rev-vdW-DF2 its top was over 0.1 eV lower (about 14% of a typical barrier) in 24, and that much higher in 11. Only 10 of the lower ones were converged saddles that lead to the products, and those were at most 0.5 eV lower.", "As a test of the program alone, VASP made r²SCAN+rVV10 single points on the same structures for 1099 steps of smaller fragments without spin. Its barriers differed from our DFT code's by a mean 0.004 eV (0.6% of their mean size), and by at most 0.03."], "outcome": "The top is a saddle that was converged on DFT's forces, with a negative curvature along its mode. DFT relaxations from its two sides gave the structures before and after it. Those could stop at 0.05 eV/Å, so either may be a shelf and no true minimum.", "top_above_the_reactants_eV": {"rev-vdW-DF2": 1.42, "r²SCAN+rVV10": 1.49, "optB88-vdW": 1.45, "RPBE": 1.42, "range": "0.07 eV, 5% of their mean size (0.07 eV without RPBE)"}, "reaction_energy_eV": {"rev-vdW-DF2": 0.28, "r²SCAN+rVV10": 0.22, "optB88-vdW": 0.34, "RPBE": 0.29, "range": "0.12 eV, 42% of their mean size (0.12 eV without RPBE)", "signs": "agree"}, "rates": {"about": "By transition-state theory, at kT/h over the highest in free energy of the top and the two sides, with no tunnelling, diffusion or count of equivalent paths. Where two fragments meet, a constant is per site, and is to be multiplied by both coverages. The adsorbate's atoms vibrate harmonically on a rigid slab, with imaginary modes and those under 50 cm⁻¹ raised to that, which understates the entropy of what is loosely bound.", "°C": [200, 300, 400], "forward": {"rev-vdW-DF2_zero_point_change_to_the_top_eV": -0.14, "rev-vdW-DF2_prefactor_over_the_top_at_300_°C_per_s": "1.0e+13", "log10_rate_constant_per_s": {"rev-vdW-DF2": [-0.7, 1.8, 3.5], "r²SCAN+rVV10": [-1.4, 1.2, 3.0], "optB88-vdW": [-1.0, 1.5, 3.2], "RPBE": [-0.7, 1.8, 3.5], "range": [0.7, 0.6, 0.5], "range_without_RPBE": [0.7, 0.6, 0.5]}}, "backward": {"rev-vdW-DF2_zero_point_change_to_the_top_eV": -0.14, "rev-vdW-DF2_prefactor_over_the_top_at_300_°C_per_s": "4.3e+12", "log10_rate_constant_per_s": {"rev-vdW-DF2": [2.0, 3.8, 5.1], "r²SCAN+rVV10": [0.6, 2.7, 4.2], "optB88-vdW": [2.2, 4.1, 5.3], "RPBE": [2.1, 3.9, 5.2], "range": [1.6, 1.4, 1.1], "range_without_RPBE": [1.6, 1.4, 1.1]}}}, "in_rev-vdW-DF2": {"apart": {"CHCHCCH*": "C to 2 Ru (×2); C to 1 Ru; C to 3 Ru", "O*": "O to 3 Ru", "CHCCHC*": "C to 4 Ru; C to 1 Ru; C to 2 Ru (×2)", "OH*": "O to 3 Ru"}, "along_the_path": {"before": {"eV_against_the_top_on_the_structures_mesh": -1.22, "parting_C6–H7_Å": 1.11, "forming_H7–O8_Å": 3.46, "bonded": "C to 2 Ru (×3); C to 1 Ru; O to 3 Ru"}, "top": {"eV_against_the_top_on_the_structures_mesh": 0.0, "parting_C6–H7_Å": 1.39, "forming_H7–O8_Å": 1.32, "bonded": "C to 2 Ru (×2); C to 1 Ru; C to 3 Ru; O to 2 Ru"}, "after": {"eV_against_the_top_on_the_structures_mesh": -0.62, "parting_C6–H7_Å": 2.26, "forming_H7–O8_Å": 0.99, "bonded": "C to 2 Ru (×2); C to 1 Ru; C to 3 Ru; O to 2 Ru"}}, "at_the_top": {"bonds_to_the_slab_Å": {"C1–Ru(s)": [2.06, 2.25], "C3–Ru(s)": [2.08, 2.09], "C4–Ru(s)": [2.2], "C6–Ru(s)": [2.01, 2.17, 2.31], "O8–Ru(s)": [1.99, 2.0]}, "own_bonds_Å": {"C1–H2": 1.1, "C1–C3": 1.4, "C3–C4": 1.44, "C4–H5": 1.1, "C4–C6": 1.45, "C6–H7": 1.39}, "bader_charge_e": -1.54, "bader_charges_e": {"C1": -0.27, "H2": 0.07, "C3": -0.33, "C4": -0.04, "H5": 0.07, "C6": -0.54, "H7": 0.4, "O8": -0.9}, "work_function_eV": {"clean": 5.2, "with_it": 4.83}, "d_band_centre_of_the_bonded_atoms_when_clean_eV": -1.38, "largest_move_of_a_slab_atom_Å": 0.14, "wavenumbers_cm-1": "1616i 198 223 257 315 340 375 429 437 471 508 545 611 734 812 905 981 1031 1101 1178 1239 1433 2983 3026", "structure_Å": "C1 0.00 0.00 1.52; H2 0.31 0.50 2.44; C3 -1.13 -0.82 1.48; C4 -2.10 -1.69 2.08; H5 -1.89 -2.29 2.97; C6 -3.28 -1.89 1.26; H7 -4.60 -2.19 1.54; O8 -5.92 -2.15 1.43; Ru(s) 1.09 0.53 -0.16; Ru(s) -1.60 0.66 0.08; Ru(s) -1.53 -2.26 0.02; Ru(s) -3.77 -0.79 -0.35; Ru(s) -3.79 -3.54 -0.26; Ru(s) -6.37 -0.75 0.10; Ru(s) -6.42 -3.56 0.10"}}, "run_times": ["a search for a fragment's poses with the learned potential PET-MAD (63 atoms): 534 s on 16 vCPUs (Intel Xeon).", "a search for a step's saddles with the learned potential PET-MAD (64 atoms): 830 s on 16 vCPUs (AMD EPYC).", "rev-vdW-DF2 search for a saddle and its ends in our DFT code, with the learned potential PET-MAD choosing the steps (64 atoms): 464 s on 16 vCPUs (AMD EPYC).", "rev-vdW-DF2 relaxation of a slab in our DFT code (56 atoms): 27 s on 16 vCPUs (AMD EPYC).", "rev-vdW-DF2 single point on a slab in our DFT code, with a search for lower electronic states, 3 runs (56 to 64 atoms): 19 to 318 s each on 16 vCPUs (AMD EPYC, Intel Xeon).", "r²SCAN+rVV10 single point on a slab in our DFT code, with a search for lower electronic states, 2 runs (56 to 64 atoms): 134 to 444 s each on 16 vCPUs (AMD EPYC, Intel Xeon).", "optB88-vdW single point on a slab in our DFT code, with a search for lower electronic states, 2 runs (56 to 64 atoms): 37 to 45 s each on 16 vCPUs (AMD EPYC).", "RPBE single point on a slab in our DFT code, with a search for lower electronic states, 2 runs (56 to 64 atoms): 34 to 65 s each on 16 vCPUs (AMD EPYC, Intel Xeon).", "searches for saddles and their ends with a learned potential, and not DFT (64 atoms): 9 s on one shared H100.", "rev-vdW-DF2 force constants of an adsorbate by finite differences in our DFT code, 2 runs (64 atoms): 278 to 614 s each on 16 vCPUs (AMD EPYC, Intel Xeon)."]}